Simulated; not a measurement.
{"formula": "LiCa2Pt4Si3", "space_group": "P-4m2", "property": "Bader charges", "method": {"name": "r²SCAN, with Bader's analysis of the density", "program": "our DFT code", "known_error": "In our tests on over 100 crystals, our DFT code's and VASP's mean charges of an element differed by 0.01 e in the median, and by about 0.3 e at most, in perchlorates, where our DFT code's match a calculation with all the electrons."}, "notes": ["Sites are numbered by element in the order of the structure's list, and are given only where an element's atoms differ by 0.05 e or more.", "A Bader charge is not an oxidation state: in a salt it's usually smaller, and in an alloy it also counts how the atoms share the space.", "Our own script averages the atoms' charges, and gives any maximum of the density on a bond between two like atoms of a non-metal or metalloid to those atoms.", "Electrons between the atoms, as in an electride, count as an atom's unless the density has a maximum there.", "The values leave out spin–orbit coupling."], "values": {"mean_charges_e": {"Li": 0.85, "Ca": 1.44, "Pt": -1.58, "Si": 0.86}, "charges_of_unlike_sites_e": {"Pt1": -1.25, "Pt2": -1.29, "Pt3": -1.89, "Si1": 0.53, "Si2": 1.03}, "mean_basin_volumes_Å3": {"Li": 3.0, "Ca": 13.0, "Pt": 26.3, "Si": 13.1}}, "structure": {"cell": {"a": 4.157, "c": 10.022}, "sites": [["Li", "1a", 0, 0, 0], ["Ca", "2g", 0, 0.5, 0.2443], ["Pt", "1c", 0.5, 0.5, 0.5], ["Pt", "1d", 0, 0, 0.5], ["Pt", "2g", 0, 0.5, 0.8666], ["Si", "1b", 0.5, 0.5, 0], ["Si", "2g", 0, 0.5, 0.6311]], "relaxed_in": "r²SCAN", "starting_structure": "a calculated one from the Alexandria database"}, "ground_state": {"method": "r²SCAN", "program": "our DFT code", "energy_above_hull_meV_per_atom": 0, "magnetic_order": "none"}, "run_times": {"this_property": ["Our DFT code, r²SCAN single point with Bader charges (10 atoms, 486 k-points): 69 s on 4 vCPUs (Intel Xeon)."]}}